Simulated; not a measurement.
{"formula": "Li10B14O25Cl2", "space_group": "F23", "property": "infrared spectrum", "method": {"name": "r²SCAN, from the harmonic vibrations at Γ and the Born charges", "program": "dft", "known_error": "In our tests of r²SCAN on 200 measured infrared and Raman lines of 41 crystals, half of the frequencies were within 1.6% and nine in ten within 7%, soft ones worst, but no intensity was compared with a measurement."}, "notes": ["By symmetry, the optical modes are 11A + 11E, seen in Raman spectra alone; and 39T, seen in both Raman and infrared spectra.", "Only a few kinds of bond are examined in naming a mode's motion, so it may also stretch others.", "The lines are at their harmonic, transverse frequencies. Stability away from Γ wasn't calculated. Intensities are areas, averaged over directions and for a mole of the formula as it's written. A relative one has the largest as 100, and is null where symmetry forbids the line. Only the main shares of the kinetic energy are given.", "The remaining notes are on the crystal's structure and ground state.", "The gap in r²SCAN is typically 20 to 30% too narrow, by our tests."], "structure": {"cell": {"a": 12.093}, "sites": [["Li", "16e", 0.1153, 0.1153, 0.1153], ["Li", "24f", 0.2929, 0, 0], ["B", "16e", 0.3309, 0.3309, 0.3309], ["B", "16e", 0.8507, 0.8507, 0.8507], ["B", "24g", 0.5007, 0.25, 0.25], ["O", "4c", 0.25, 0.25, 0.25], ["O", "48h", 0.0677, 0.1507, 0.7719], ["O", "48h", 0.0702, 0.2316, 0.3477], ["Cl", "4a", 0, 0, 0], ["Cl", "4b", 0.5, 0.5, 0.5]], "relaxed_in": "r²SCAN", "starting_structure": "a calculated one from the Materials Project"}, "values": {"infrared_active_lines": 39, "strongest_line_cm-1": 941, "its_intensity_km_per_mol": 17636, "total_intensity_km_per_mol": 41737, "highest_polar_longitudinal_frequency_cm-1": 1425, "lines": [{"frequency_cm-1": 130, "symmetry": "T", "relative_intensity": 0, "raman_active": true, "kinetic_energy": "Cl 58%, O 31%"}, {"frequency_cm-1": 157, "symmetry": "T", "relative_intensity": 0, "raman_active": true, "kinetic_energy": "Cl 79%, O 15%"}, {"frequency_cm-1": 167, "symmetry": "T", "relative_intensity": 0, "raman_active": true, "kinetic_energy": "O 72%, B 18%"}, {"frequency_cm-1": 179, "symmetry": "E", "relative_intensity": null, "raman_active": true, "kinetic_energy": "O 69%, B 16%"}, {"frequency_cm-1": 183, "symmetry": "T", "relative_intensity": 2, "raman_active": true, "kinetic_energy": "O 35%, Cl 29%, B 21%"}, {"frequency_cm-1": 196, "symmetry": "T", "relative_intensity": 4, "raman_active": true, "kinetic_energy": "O 48%, B 25%"}, {"frequency_cm-1": 199, "symmetry": "T", "relative_intensity": 0, "raman_active": true, "kinetic_energy": "O 74%, Li 18%"}, {"frequency_cm-1": 227, "symmetry": "T", "relative_intensity": 0, "raman_active": true, "kinetic_energy": "Li 78%, O 17%"}, {"frequency_cm-1": 257, "symmetry": "T", "relative_intensity": 6, "raman_active": true, "kinetic_energy": "Li 88%"}, {"frequency_cm-1": 276, "symmetry": "E", "relative_intensity": null, "raman_active": true, "kinetic_energy": "Li 83%"}, {"frequency_cm-1": 278, "symmetry": "T", "relative_intensity": 9, "raman_active": true, "kinetic_energy": "Li 72%, O 20%"}, {"frequency_cm-1": 317, "symmetry": "A", "relative_intensity": null, "raman_active": true, "kinetic_energy": "O 79%, B 20%"}, {"frequency_cm-1": 326, "symmetry": "T", "relative_intensity": 0, "raman_active": true, "kinetic_energy": "Li 67%, O 26%"}, {"frequency_cm-1": 329, "symmetry": "T", "relative_intensity": 4, "raman_active": true, "kinetic_energy": "O 55%, Li 39%"}, {"frequency_cm-1": 342, "symmetry": "T", "relative_intensity": 0, "raman_active": true, "kinetic_energy": "O 71%, Li 21%"}, {"frequency_cm-1": 360, "symmetry": "E", "relative_intensity": null, "raman_active": true, "kinetic_energy": "Li 52%, O 40%"}, {"frequency_cm-1": 375, "symmetry": "A", "relative_intensity": null, "raman_active": true, "kinetic_energy": "O 64%, Li 21%"}, {"frequency_cm-1": 378, "symmetry": "T", "relative_intensity": 9, "raman_active": true, "kinetic_energy": "Li 75%, O 19%"}, {"frequency_cm-1": 383, "symmetry": "T", "relative_intensity": 6, "raman_active": true, "kinetic_energy": "Li 49%, O 43%"}, {"frequency_cm-1": 385, "symmetry": "T", "relative_intensity": 0, "raman_active": true, "kinetic_energy": "O 53%, Li 36%"}, {"frequency_cm-1": 394, "symmetry": "A", "relative_intensity": null, "raman_active": true, "kinetic_energy": "Li 95%"}, {"frequency_cm-1": 402, "symmetry": "T", "relative_intensity": 0, "raman_active": true, "kinetic_energy": "Li 61%, O 35%"}, {"frequency_cm-1": 409, "symmetry": "E", "relative_intensity": null, "raman_active": true, "kinetic_energy": "O 59%, Li 39%"}, {"frequency_cm-1": 418, "symmetry": "T", "relative_intensity": 3, "raman_active": true, "kinetic_energy": "Li 58%, O 34%"}, {"frequency_cm-1": 446, "symmetry": "T", "relative_intensity": 4, "raman_active": true, "kinetic_energy": "O 46%, Li 29%, B 24%"}, {"frequency_cm-1": 476, "symmetry": "T", "relative_intensity": 1, "raman_active": true, "kinetic_energy": "O 79%"}, {"frequency_cm-1": 489, "symmetry": "T", "relative_intensity": 0, "raman_active": true, "kinetic_energy": "O 61%, B 22%, Li 17%"}, {"frequency_cm-1": 492, "symmetry": "E", "relative_intensity": null, "raman_active": true, "kinetic_energy": "O 81%"}, {"frequency_cm-1": 492, "symmetry": "A", "relative_intensity": null, "raman_active": true, "kinetic_energy": "Li 74%, O 19%"}, {"frequency_cm-1": 519, "symmetry": "T", "relative_intensity": 0, "raman_active": true, "kinetic_energy": "O 79%"}, {"frequency_cm-1": 542, "symmetry": "E", "relative_intensity": null, "raman_active": true, "kinetic_energy": "O 80%, B 20%"}, {"frequency_cm-1": 547, "symmetry": "A", "relative_intensity": null, "raman_active": true, "kinetic_energy": "O 79%, B 17%"}, {"frequency_cm-1": 566, "symmetry": "T", "relative_intensity": 0, "raman_active": true, "kinetic_energy": "O 83%"}, {"frequency_cm-1": 609, "symmetry": "A", "relative_intensity": null, "raman_active": true, "kinetic_energy": "O 81%, B 18%"}, {"frequency_cm-1": 609, "symmetry": "T", "relative_intensity": 3, "raman_active": true, "kinetic_energy": "O 62%, B 31%"}, {"frequency_cm-1": 626, "symmetry": "T", "relative_intensity": 0, "raman_active": true, "kinetic_energy": "O 74%, B 26%"}, {"frequency_cm-1": 683, "symmetry": "T", "relative_intensity": 0, "raman_active": true, "kinetic_energy": "O 69%, B 31%"}, {"frequency_cm-1": 689, "symmetry": "T", "relative_intensity": 4, "raman_active": true, "kinetic_energy": "B 66%, O 34%"}, {"frequency_cm-1": 709, "symmetry": "E", "relative_intensity": null, "raman_active": true, "kinetic_energy": "O 90%"}, {"frequency_cm-1": 748, "symmetry": "T", "relative_intensity": 0, "raman_active": true, "kinetic_energy": "O 74%, B 26%"}, {"frequency_cm-1": 755, "symmetry": "A", "relative_intensity": null, "raman_active": true, "kinetic_energy": "B 54%, O 44%"}, {"frequency_cm-1": 788, "symmetry": "A", "relative_intensity": null, "raman_active": true, "kinetic_energy": "O 63%, B 36%"}, {"frequency_cm-1": 788, "symmetry": "T", "relative_intensity": 0, "raman_active": true, "kinetic_energy": "O 86%"}, {"frequency_cm-1": 842, "symmetry": "E", "relative_intensity": null, "raman_active": true, "kinetic_energy": "O 88%"}, {"frequency_cm-1": 886, "symmetry": "T", "relative_intensity": 9, "raman_active": true, "kinetic_energy": "O 71%, B 29%"}, {"frequency_cm-1": 906, "symmetry": "A", "relative_intensity": null, "raman_active": true, "kinetic_energy": "B 58%, O 41%"}, {"frequency_cm-1": 932, "symmetry": "T", "relative_intensity": 5, "raman_active": true, "kinetic_energy": "B 62%, O 38%", "motion": "stretches B–O"}, {"frequency_cm-1": 941, "symmetry": "T", "relative_intensity": 100, "raman_active": true, "kinetic_energy": "B 67%, O 33%", "motion": "stretches B–O"}, {"frequency_cm-1": 960, "symmetry": "E", "relative_intensity": null, "raman_active": true, "kinetic_energy": "B 64%, O 36%", "motion": "stretches B–O"}, {"frequency_cm-1": 962, "symmetry": "T", "relative_intensity": 2, "raman_active": true, "kinetic_energy": "O 67%, B 33%", "motion": "stretches B–O"}, {"frequency_cm-1": 985, "symmetry": "T", "relative_intensity": 2, "raman_active": true, "kinetic_energy": "O 54%, B 46%", "motion": "stretches B–O"}, {"frequency_cm-1": 1046, "symmetry": "A", "relative_intensity": null, "raman_active": true, "kinetic_energy": "O 81%, B 19%", "motion": "stretches B–O"}, {"frequency_cm-1": 1063, "symmetry": "T", "relative_intensity": 3, "raman_active": true, "kinetic_energy": "B 63%, O 36%", "motion": "stretches B–O"}, {"frequency_cm-1": 1100, "symmetry": "T", "relative_intensity": 2, "raman_active": true, "kinetic_energy": "B 52%, O 47%", "motion": "stretches B–O"}, {"frequency_cm-1": 1143, "symmetry": "T", "relative_intensity": 3, "raman_active": true, "kinetic_energy": "B 76%, O 23%", "motion": "stretches B–O"}, {"frequency_cm-1": 1173, "symmetry": "A", "relative_intensity": null, "raman_active": true, "kinetic_energy": "B 53%, O 46%", "motion": "stretches B–O"}, {"frequency_cm-1": 1194, "symmetry": "E", "relative_intensity": null, "raman_active": true, "kinetic_energy": "B 84%, O 15%", "motion": "stretches B–O"}, {"frequency_cm-1": 1224, "symmetry": "T", "relative_intensity": 35, "raman_active": true, "kinetic_energy": "B 78%, O 22%", "motion": "stretches B–O"}, {"frequency_cm-1": 1330, "symmetry": "T", "relative_intensity": 0, "raman_active": true, "kinetic_energy": "B 74%, O 25%", "motion": "stretches B–O"}, {"frequency_cm-1": 1384, "symmetry": "E", "relative_intensity": null, "raman_active": true, "kinetic_energy": "B 70%, O 30%", "motion": "stretches B–O"}, {"frequency_cm-1": 1392, "symmetry": "T", "relative_intensity": 18, "raman_active": true, "kinetic_energy": "B 72%, O 28%", "motion": "stretches B–O"}]}, "ground_state": {"method": "r²SCAN", "program": "dft", "energy_above_hull_meV_per_atom": 0, "magnetic_order": "none"}, "notes_on_the_results": {"notes": ["The Born charges, as means over directions and each element's atoms, are 1.11 for Li, 2.34 for B, −1.67 for O and −1.02 for Cl. A line's dipole needn't follow from the mean Born charges, since their principal values run from 0.98 to 2.92 for B and from −2.62 to −0.99 for O. A flat surface's strongest phonon polariton, at which the permittivity is −1, lies at 1261 cm⁻¹, and most of its motion is that of lines of higher frequency than the one at 941 cm⁻¹."]}, "run_times": {"this_property": ["r²SCAN DFPT Γ-point phonons, permittivity and Born charges with their ground state (51 atoms, 3×3×3 k-mesh, further k-points of its own for the field's response): 2.8 min on 16 vCPUs (Intel Xeon)."]}}